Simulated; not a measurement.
{"formula": "SrMgInGe2", "space_group": "I-4m2", "property": "relaxed structure and formation energy", "method": {"name": "r²SCAN", "program": "dft", "known_error": "On alloys and other crystals with few anions or none in our tests, it missed measured formation enthalpies by 0.05 eV per atom and volumes by 1.5% on average. Its competing phases and elements may have used any of our builds. Put on one zero, their energies agreed within 0.13 meV per atom in nine of ten, but about one magnetic run in fifty ended in another state."}, "notes": ["A learned potential took the relaxation's first steps, and DFT finished it. No distortion of lower symmetry was looked for, except any that an order of spins or orbitals brings, so the crystal may be unstable against one.", "The hull is built from a list of measured and predicted phases of these elements, in the same method. Most of those were relaxed by a learned potential and then loosely by DFT, which in a few left the potential's cell as it was.", "The states at the Fermi level are averaged over about 0.1 eV.", "Our list of phases has no other structure of this formula, so none was compared."], "structure": {"cell": {"a": 4.435, "c": 12.303}, "sites": [["Sr", "2a", 0, 0, 0], ["Mg", "2c", 0, 0.5, 0.25], ["In", "2d", 0, 0.5, 0.75], ["Ge", "4e", 0, 0, 0.3909]], "relaxed_in": "r²SCAN", "before_relaxation": {"source": "a calculated one from the Alexandria database", "space_group": "I-4m2", "cell": {"a": 4.47, "c": 12.4}, "sites": [["Sr", "2a", 0, 0, 0], ["Mg", "2c", 0, 0.5, 0.25], ["In", "2d", 0, 0.5, 0.75], ["Ge", "4e", 0, 0, 0.3928]]}}, "values": {"formation_energy_eV_per_atom": -0.442, "energy_above_hull_meV_per_atom": 31, "cohesive_energy_eV_per_atom": 3.17, "band_gap_eV": 0.0, "states_at_fermi_level_per_eV_per_atom": 0.31, "unenhanced_sommerfeld_coefficient_mJ_per_K2_per_mol_of_atoms": 0.73, "density_g_per_cm3": 5.11, "volume_Å3_per_atom": 24.2, "magnetic_order": "none", "dimensions_of_bonding": 3, "is_polar": false, "nearest_neighbours_Å": {"Ge–Ge": 2.68, "In–Ge": 2.81, "Mg–Ge": 2.81, "Sr–Ge": 3.41}, "neighbours": {"Sr": "8 Ge at 3.41 Å, 4 Mg at 3.79 Å and 4 In at 3.79 Å", "Mg": "4 Ge at 2.81 Å, 4 In at 3.14 Å and 4 Sr at 3.79 Å", "In": "4 Ge at 2.81 Å, 4 Mg at 3.14 Å and 4 Sr at 3.79 Å", "Ge": "1 Ge at 2.68 Å, 2 Mg at 2.81 Å, 2 In at 2.81 Å and 4 Sr at 3.41 Å"}, "lowest_mixture_of_other_formulas": [{"formula": "Mg2Ge", "space_group": "Fm-3m", "share_of_atoms": 0.3, "formation_energy_eV_per_atom": -0.351, "structure_is_from": "the Materials Project"}, {"formula": "SrGe2", "space_group": "P-3m1", "share_of_atoms": 0.3, "formation_energy_eV_per_atom": -0.572, "structure_is_from": "the Materials Project"}, {"formula": "SrIn2Ge2", "space_group": "P-3m1", "share_of_atoms": 0.25, "formation_energy_eV_per_atom": -0.412, "structure_is_by_analogy": true}, {"formula": "SrIn2", "space_group": "P6_3/mmc", "share_of_atoms": 0.15, "formation_energy_eV_per_atom": -0.621, "structure_is_from": "the Materials Project"}], "energy_above_that_mixture_meV_per_atom": 31}, "notes_on_the_results": {"notes": ["The formation energy is relative to fcc Sr (ferromagnetic in r²SCAN, unlike the real metal; the moments lower that metal by about 8 meV per Sr atom), hcp Mg, tetragonal In and diamond Ge.", "No moments survive from a start with parallel spins."]}, "run_times": {"relaxation_and_ground_state": ["The learned potential PET-MAD, first guess at the structure, which DFT may not use (5 atoms): 9 s on 4 vCPUs (AMD EPYC).", "r²SCAN single point, 4 runs (5 atoms): from 7 s (256 k-points, light settings) to 14 s (800 k-points) on 4 vCPUs (AMD EPYC), summing to 42 s.", "r²SCAN relaxation (5 atoms, 288 k-points, 5 steps): 12 s on 4 vCPUs (AMD EPYC).", "r²SCAN relaxation (5 atoms, 800 k-points, 3 steps): 9 s on 16 vCPUs (AMD EPYC).", "r²SCAN single point with band energies (5 atoms, 400 k-points, bands at 172 k-points): 23 s on 4 vCPUs (AMD EPYC).", "Together these used 8.1 vCPU-minutes."]}}